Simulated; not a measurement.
{"formula": "Sr5InS6", "space_group": "C2/m", "property": "refractive index and optical absorption", "method": {"name": "r²SCAN+rVV10 by independent particles, moved to HSE06's gap, without excitons, local fields, phonons or spin–orbit coupling", "program": "dft", "known_error": "We have no test on magnets, and in our tests on 54 other crystals with direct gaps over 1.2 eV, it missed the refractive index measured below the gap by 3% on average."}, "notes": ["In a magnet one shift for all transitions is crude, and those within an ion's own shell, which colour many such crystals, are missing.", "Spin–orbit coupling, which is left out, may change the gap and this spectrum.", "The onsets share the error of HSE06's gap. We have no test on such magnets, and in our tests on 44 magnetic insulators of 3d metals HSE06 missed the measured gap by 0.7 eV on average.", "The remaining notes are on the crystal's structure and ground state.", "r²SCAN+rVV10 can choose the wrong magnetic order, or give one to a crystal that really has none."], "caution": "Some of these results are doubtful; see the notes after them.", "values": {"refractive_index_at_long_wavelengths": 2.49, "electronic_permittivity": 6.22, "refractive_index_at_589_nm": 2.43, "refractive_index_at_589_nm_by_polarisation": {"at 38° from c": 2.4, "at 19° from a": 2.43, "along b": 2.47}, "birefringence_at_long_wavelengths": 0.256, "birefringence_at_589_nm": 0.068, "abbe_number": null, "onset_of_direct_absorption_at_1_per_μm_eV": 0.82, "onset_above_band_gap_eV": 0.08, "onset_of_direct_absorption_at_10_per_μm_eV": 0.82, "direct_absorption_at_589_nm_per_μm": 0.52, "efficiency_of_an_ideal_solar_cell_0.5_μm_thick_by_direct_absorption_percent": 6.0}, "structure": {"cell": {"a": 7.312, "b": 12.66, "c": 7.31, "beta": 109.43}, "sites": [["Sr", "2a", 0, 0, 0], ["Sr", "4g", 0, 0.3345, 0], ["Sr", "4h", 0, 0.167, 0.5], ["In", "2d", 0, 0.5, 0.5], ["S", "4i", 0.2537, 0, 0.7462], ["S", "8j", 0.2468, 0.336, 0.7476]], "relaxed_in": "r²SCAN+rVV10", "starting_structure": "a calculated one from the Alexandria database"}, "ground_state": {"method": "r²SCAN+rVV10", "program": "dft", "energy_above_hull_meV_per_atom": 82, "magnetic_order": "antiferromagnetic"}, "notes_on_the_results": {"notes": ["Every transition is moved up by 0.38 eV, which makes the least direct gap 0.82 eV, as in HSE06. The band gap in HSE06 is 0.74 eV, and without phonons nothing is absorbed between the two.", "The transition across r²SCAN+rVV10's least direct gap is weak: its Kane energy 2|p|²/m is 0.24 eV, as a mean over polarisations. The first transition at that point whose mean Kane energy is 1 eV or more lies 1.79 eV higher. But absorption is strong just above that gap, so the transition across the least direct gap doesn't describe the edge.", "Up to 8 eV, the mean ε₂, smoothed by 0.1 eV, has peaks of 4.7 at 4.4 eV and 7.5 at 6.4 eV.", "Light of 589 nm lies above the direct gap, so the index there is the real part of a complex one, which we haven't tested and which can change fast with the wavelength. The mean index rises by 0.3064 from 656 to 486 nm, for an Abbe number of 4.7, which doesn't count, since the crystal absorbs at or near those wavelengths.", "Sunlight (AM1.5G) offers 58.1 mA/cm² above the band gap of 0.74 eV, of which a film 500 nm thick on a mirror, with no reflection at its front, absorbs 15.2 by direct transitions. With only the radiative loss of a perfect absorber with that gap, a film's efficiency would be 6.0%.", "The remaining notes are on the crystal's structure and ground state.", "In r²SCAN+rVV10, a gap as narrow as this crystal's is often half the real one, or less."]}, "run_times": {"this_property": ["HSE06 single point with band energies (24 atoms, 12 k-points, bands at 7 k-points, spin-polarised): 77 s on 16 vCPUs (AMD EPYC).", "r²SCAN+rVV10 single point with independent-particle optics (24 atoms, 144 k-points, 264 bands, k·p interpolation between the k-points, spin-polarised): 2.7 min on 16 vCPUs (AMD EPYC).", "r²SCAN+rVV10 single point with independent-particle optics (24 atoms, 144 k-points, 1 k-point for the optics, 81 empty bands, spin-polarised): 1.7 min on 16 vCPUs (AMD EPYC).", "Together these used 91 vCPU-minutes."]}}